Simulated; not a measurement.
{"formula": "Ta2CrMn8Al", "space_group": "Cm", "property": "altermagnetism and spin splitting", "method": {"name": "r²SCAN", "program": "dft", "known_error": "Its classing of a given order agreed with a second analysis for all 137 antiferromagnets in our tests, so it is as sure as the calculated order and structure."}, "notes": ["The values leave out spin–orbit coupling.", "The remaining notes are on the crystal's structure and ground state.", "r²SCAN puts the magnetic metals Cr, Fe and Co too low in energy beside many of their compounds, so one that has been made can seem unstable, most of all where that element is among its competing phases.", "r²SCAN can give a metal moments that are too large, or that the real one lacks, and can choose the wrong order."], "structure": {"cell": {"a": 8.55, "b": 4.994, "c": 7.867, "beta": 90.43}, "sites": [["Ta", "2a", 0, 0, 0], ["Ta", "2a", 0.0156, 0, 0.3525], ["Cr", "2a", 0.3163, 0, 0.8647], ["Mn", "2a", 0.4974, 0, 0.1803], ["Mn", "2a", 0.6626, 0, 0.9284], ["Mn", "2a", 0.6787, 0, 0.4295], ["Mn", "2a", 0.8494, 0, 0.6883], ["Mn", "4b", 0.0819, 0.2476, 0.6724], ["Mn", "4b", 0.2594, 0.2483, 0.1772], ["Al", "2a", 0.3372, 0, 0.4934]], "relaxed_in": "r²SCAN", "starting_structure": "a calculated one, made by putting other elements into a structure from the Materials Project or the Crystallography Open Database and relaxing it with the learned potential PET-OMat"}, "values": {"is_altermagnet": false, "largest_spin_moment_within_a_sphere_μB": 3.13}, "ground_state": {"method": "r²SCAN", "program": "dft", "energy_above_hull_meV_per_atom": 103, "magnetic_order": "antiferromagnetic"}, "notes_on_the_results": {"notes": ["In the calculated order, spins are opposed in all of the Mn4–Mn5 pairs at 2.35 Å and in all of the Mn1–Mn6 pairs at 2.38 Å. An element's sites are numbered as they come in the structure. The real crystal's pattern can be another.", "It isn't an altermagnet, since a translation takes one spin's atoms to the other's, which makes the two spins' bands the same at every k-point. None of the orders that were searched is one.", "The remaining notes are on the crystal's structure and ground state.", "The crystal's relaxation began in space group P3m1 with 12 atoms in the primitive cell, and didn't keep that symmetry."]}}